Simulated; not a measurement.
{"series": "the passivants of one O vacancy (at O96, a vacancy of O) in a stack of amorphous SiO₂ on amorphous InGaZnO₄, by the passivant", "what_changes": "the passivant", "about": "These values are gathered from the members' own records, and the series may have further members that aren't given here. A pair of members is compared in the methods that have both. The methods disagree on it if two put it in opposite orders, each by more than any stated margin, and it's otherwise too close to tell if one is within that margin. Signs are counted likewise. A percentage is null where the mean size is within the margin. Agreement between methods doesn't show that they're right.", "quantities": [{"quantity": "the binding energy against the free atoms or radicals, in eV, with the Fermi level at mid-gap in amorphous InGaZnO₄", "methods_and_checks": ["Plane-wave PAW DFT, with waves that fade out about a cutoff of 510 eV and end at 561, the one k-point (¼, ¼, ¼) and 0.01 eV of Gaussian smearing. The meta-GGA r²SCAN and the screened hybrid HSE06 each relaxed all the atoms, at a fixed lattice. The learned potential PET-MAD proposed the forms. Each defect is in its lowest held charge, and a group such as OH is whole unless a note says otherwise. A layer's band edges are calculated apart, in the same functional on a k-mesh, and lined up by the potential at its inner atoms. They are the bulk material's, and lack a thin layer's confinement, though a monolayer's are those of the lone sheet. A crystal's have r²SCAN's shift from spin–orbit coupling, which nothing else has, and a glass's lie in the tails of its bands. Against 10 measured activation energies of H₂'s reaction with dangling bonds and of the H's loss, with zero-point terms, HSE06 was 0.35 eV off on average (16% of their size). That missed our marks, but beat predicting no change between like cases. The others' mean misses were: HISS 0.36 eV (17%), r²SCAN 0.39 eV (18%). At the Si and Ge of a channel, its barriers counted from H₂ in the gas were on average 0.33 eV too low (21%), and its energies to free an H atom 0.48 eV too high (18%). Some of the measured barriers count from H₂ dissolved in the oxide, which could move that first error by 0.1 eV (6%) either way. Those are all in Si, SiGe, SiC or SiO₂, and no other material's, passivant's or step's energy was checked. r²SCAN's anharmonic X–H stretches were on average 2.6% from 12 measured ones, some of them on free surfaces. That failed our check, as it did no better between like cases than predicting no change. Against 10 measured levels of dangling bonds at Si and SiC under SiO₂, HSE06 was 0.58 eV off on average (28% of the gap). That failed our check, as it did no better between like cases than predicting no change. On Si its +1/0 levels were on average 0.31 eV too low (28%), and its 0/−1 levels 0.13 eV too high (12%). On SiC those of a C adatom over a second-layer C, which may not be the measured centre, were 2.01 eV too high (62%). Against 46 measured levels of main-group defects in bulk crystals, placed in the middle of such stacks' channels, HSE06 gave a value for 43, and was 0.13 eV off on average (7% of the gap). That missed our marks, but beat predicting no change between like cases. Against 24 measured levels of transition metals placed likewise, HSE06 was 0.18 eV off on average (13% of the gap). That passed our check. Against 9 measured levels in insulators, which are less surely assigned, HSE06 gave a value for 7, and was 0.54 eV off on average (8% of the insulator's calculated gap), mostly too low. That missed our marks, but beat predicting no change between like cases. Against 36 measured valence offsets at insulators, HSE06 was 0.73 eV off on average (36% of their size), mostly too low. That missed our marks, but beat predicting no change between like cases. HSE06's isotropic hyperfine couplings were a median of 22% from 9 measured ones. That missed our marks, but beat predicting no change between like cases. For amorphous SiO₂ on amorphous InGaZnO₄, the HSE06 barrier for holes from amorphous InGaZnO₄ into amorphous SiO₂, as a mean over its interfaces, is 0.81 eV (51%) under one laboratory's measurement."], "members": [{"member": "2 H", "note": "At mid-gap HSE06 has the charge +2 when bare, and +4 with the passivant. In HSE06's charge +4 the passivant has left the vacancy's neighbours, and bonds only to O236 and O107. That charge's energies and levels are those of the open vacancy with the passivant beside it. With the passivant: In HSE06 these atoms have left their sites in the clean stack, by up to 2.6 Å: in charge +4, Si146. The energies and levels of such a charge include that rearrangement. With the passivant: In HSE06 the far atoms' potential fits the model of charge +4 poorly, so its correction is less sure.", "HSE06": 6.87, "HISS": 7.12, "r²SCAN": 6.36}, {"member": "H", "note": "At mid-gap HSE06 has the charge +2 when bare, and +1 with the passivant. In HSE06's charge +3 the passivant has left the vacancy's neighbours, and bonds only to O112. That charge's energies and levels are those of the open vacancy with the passivant beside it. In HSE06's charge +2 the passivant has left the vacancy's neighbours, and bonds only to O112. That charge's energies and levels are those of the open vacancy with the passivant beside it.", "HSE06": 1.73, "HISS": 1.75, "r²SCAN": 2.35}], "agreement": {"margin": 0.05, "all methods": {"on_each_member's_sign": {"agree": 2, "disagree": 0}, "on_each_pair's_order": {"agree": 1, "disagree": 0}}, "HISS against HSE06": {"on_each_member's_sign": {"agree": 2, "disagree": 0}, "on_each_pair's_order": {"agree": 1, "disagree": 0}, "mean_difference": 0.135, "mean_absolute_difference_as_percent_of_the_mean_size": 3.1, "mean_absolute_difference_in_changes_between_members_as_percent_of_their_mean_size": 4.5}, "r²SCAN against HSE06": {"on_each_member's_sign": {"agree": 2, "disagree": 0}, "on_each_pair's_order": {"agree": 1, "disagree": 0}, "mean_difference": 0.055, "mean_absolute_difference_as_percent_of_the_mean_size": 13.1, "mean_absolute_difference_in_changes_between_members_as_percent_of_their_mean_size": 22.0}}}, {"quantity": "the energy that passivation takes up, in eV, with atoms exchanged with their elements and the Fermi level at mid-gap in amorphous InGaZnO₄", "methods_and_checks": ["Plane-wave PAW DFT, with waves that fade out about a cutoff of 510 eV and end at 561, the one k-point (¼, ¼, ¼) and 0.01 eV of Gaussian smearing. The meta-GGA r²SCAN and the screened hybrid HSE06 each relaxed all the atoms, at a fixed lattice. The learned potential PET-MAD proposed the forms. Each defect is in its lowest held charge, and a group such as OH is whole unless a note says otherwise. A layer's band edges are calculated apart, in the same functional on a k-mesh, and lined up by the potential at its inner atoms. They are the bulk material's, and lack a thin layer's confinement, though a monolayer's are those of the lone sheet. A crystal's have r²SCAN's shift from spin–orbit coupling, which nothing else has, and a glass's lie in the tails of its bands. Against 10 measured activation energies of H₂'s reaction with dangling bonds and of the H's loss, with zero-point terms, HSE06 was 0.35 eV off on average (16% of their size). That missed our marks, but beat predicting no change between like cases. The others' mean misses were: HISS 0.36 eV (17%), r²SCAN 0.39 eV (18%). At the Si and Ge of a channel, its barriers counted from H₂ in the gas were on average 0.33 eV too low (21%), and its energies to free an H atom 0.48 eV too high (18%). Some of the measured barriers count from H₂ dissolved in the oxide, which could move that first error by 0.1 eV (6%) either way. Those are all in Si, SiGe, SiC or SiO₂, and no other material's, passivant's or step's energy was checked. r²SCAN's anharmonic X–H stretches were on average 2.6% from 12 measured ones, some of them on free surfaces. That failed our check, as it did no better between like cases than predicting no change. Against 10 measured levels of dangling bonds at Si and SiC under SiO₂, HSE06 was 0.58 eV off on average (28% of the gap). That failed our check, as it did no better between like cases than predicting no change. On Si its +1/0 levels were on average 0.31 eV too low (28%), and its 0/−1 levels 0.13 eV too high (12%). On SiC those of a C adatom over a second-layer C, which may not be the measured centre, were 2.01 eV too high (62%). Against 46 measured levels of main-group defects in bulk crystals, placed in the middle of such stacks' channels, HSE06 gave a value for 43, and was 0.13 eV off on average (7% of the gap). That missed our marks, but beat predicting no change between like cases. Against 24 measured levels of transition metals placed likewise, HSE06 was 0.18 eV off on average (13% of the gap). That passed our check. Against 9 measured levels in insulators, which are less surely assigned, HSE06 gave a value for 7, and was 0.54 eV off on average (8% of the insulator's calculated gap), mostly too low. That missed our marks, but beat predicting no change between like cases. Against 36 measured valence offsets at insulators, HSE06 was 0.73 eV off on average (36% of their size), mostly too low. That missed our marks, but beat predicting no change between like cases. HSE06's isotropic hyperfine couplings were a median of 22% from 9 measured ones. That missed our marks, but beat predicting no change between like cases. For amorphous SiO₂ on amorphous InGaZnO₄, the HSE06 barrier for holes from amorphous InGaZnO₄ into amorphous SiO₂, as a mean over its interfaces, is 0.81 eV (51%) under one laboratory's measurement."], "members": [{"member": "2 H", "note": "At mid-gap HSE06 has the charge +2 when bare, and +4 with the passivant. In HSE06's charge +4 the passivant has left the vacancy's neighbours, and bonds only to O236 and O107. That charge's energies and levels are those of the open vacancy with the passivant beside it. With the passivant: In HSE06 these atoms have left their sites in the clean stack, by up to 2.6 Å: in charge +4, Si146. The energies and levels of such a charge include that rearrangement. With the passivant: In HSE06 the far atoms' potential fits the model of charge +4 poorly, so its correction is less sure.", "HSE06": -2.34, "HISS": -2.59, "r²SCAN": -1.69}, {"member": "H", "note": "At mid-gap HSE06 has the charge +2 when bare, and +1 with the passivant. In HSE06's charge +3 the passivant has left the vacancy's neighbours, and bonds only to O112. That charge's energies and levels are those of the open vacancy with the passivant beside it. In HSE06's charge +2 the passivant has left the vacancy's neighbours, and bonds only to O112. That charge's energies and levels are those of the open vacancy with the passivant beside it.", "HSE06": 0.54, "HISS": 0.51, "r²SCAN": -0.02}], "agreement": {"margin": 0.05, "all methods": {"on_each_member's_sign": {"agree": 1, "disagree": 0, "too_close_to_tell": 1}, "on_each_pair's_order": {"agree": 1, "disagree": 0}}, "HISS against HSE06": {"on_each_member's_sign": {"agree": 2, "disagree": 0}, "on_each_pair's_order": {"agree": 1, "disagree": 0}, "mean_difference": -0.14, "mean_absolute_difference_as_percent_of_the_mean_size": 9.7, "mean_absolute_difference_in_changes_between_members_as_percent_of_their_mean_size": 7.6}, "r²SCAN against HSE06": {"on_each_member's_sign": {"agree": 1, "disagree": 0, "too_close_to_tell": 1}, "on_each_pair's_order": {"agree": 1, "disagree": 0}, "mean_difference": 0.045, "mean_absolute_difference_as_percent_of_the_mean_size": 42.0, "mean_absolute_difference_in_changes_between_members_as_percent_of_their_mean_size": 42.0}}}]}